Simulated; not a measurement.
{"formula": "CaHf2Pd3", "space_group": "P4/mmm", "property": "plasma frequency and Fermi velocity", "method": {"name": "r²SCAN", "program": "The DFT code and BoltzTraP2 26.3.1", "known_error": "In our tests on 28 metals, its plasma frequencies missed the measured ones by 13% in the median and were mostly too high, most of all in the magnets Fe and FeSn, at 1.7 and 2.6 times the measured."}, "notes": ["BoltzTraP2 interpolated the bands from 7462 irreducible k-points. The sums over the Fermi surface are at 300 K, without spin–orbit coupling. The plasma frequency is Drude's, unscreened. All electrons are taken to have one mean free path λ, which isn't calculated. Correlations that make electrons heavier are left out."], "values": {"plasma_frequency_eV": 4.74, "rms_fermi_velocity_1e5_m_per_s": 5.21, "resistivity_times_mean_free_path_1e-16_ohm_m2": 12.1, "lowest_plasma_frequency_eV": 3.14, "highest_plasma_frequency_eV": 5.37, "resistivity_times_mean_free_path_along_best_axis_1e-16_ohm_m2": 9.73, "resistivity_times_mean_free_path_along_worst_axis_1e-16_ohm_m2": 23.2}, "structure": {"cell": {"a": 3.369, "c": 10.428}, "sites": [["Ca", "1a", 0, 0, 0], ["Hf", "2g", 0, 0, 0.3405], ["Pd", "1d", 0.5, 0.5, 0.5], ["Pd", "2h", 0.5, 0.5, 0.2115]], "relaxed_in": "r²SCAN", "starting_structure": "a calculated one from the Alexandria database"}, "ground_state": {"method": "r²SCAN", "program": "dft", "energy_above_hull_meV_per_atom": 18, "magnetic_order": "none"}, "notes_on_the_results": {"notes": ["The plasma frequency is 5.37 eV in the ab plane and 3.14 along c, with a root mean square of 4.74. On their own k-mesh, these sums have 0.63 states per eV and atom at the Fermi level.", "The resistivity times λ is 9.73 × 10⁻¹⁶ Ω m² in the ab plane and 23.2 along c, with a harmonic mean of 12.1."]}, "run_times": {"this_property": ["r²SCAN single point with band energies, 2 runs (6 atoms, 384 k-points): 10 s (bands at 72 k-points) and 11 s (bands at 180 k-points) on 4 vCPUs (AMD EPYC).", "r²SCAN single point with band energies, 14 runs (6 atoms, 384 k-points): from 9 s (bands at 320 k-points) to 21 s (bands at 1,493 k-points) on 16 vCPUs, summing to 3.4 min.", "BoltzTraP2, band interpolation and Boltzmann transport, 5 runs (6 atoms, 6 bands): from 7 s (72 irreducible k-points) to 53 s (2,730 irreducible k-points) on 4 vCPUs (Intel Xeon), summing to 92 s.", "BoltzTraP2, band interpolation and Boltzmann transport (6 atoms, 6 bands, 7,462 irreducible k-points): 4.9 min on 32 vCPUs (AMD EPYC).", "Together these used 3.6 vCPU-hours."]}}